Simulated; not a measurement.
{"formula": "Ca3YIn4", "space_group": "P4/mmm", "property": "relaxed structure and formation energy", "method": {"name": "r²SCAN", "program": "dft", "known_error": "On alloys and other crystals with few anions or none in our tests, it missed measured formation enthalpies by 0.05 eV per atom and volumes by 1.5% on average. Its competing phases and elements may have used one too. Put on one zero, their energies agreed within 0.13 meV per atom in nine of ten, but about one magnetic run in fifty ended in another state."}, "notes": ["A learned potential took the relaxation's first steps, and DFT finished it. No distortion of lower symmetry was looked for, except any that an order of spins or orbitals brings, so the crystal may be unstable against one.", "The hull is built from a list of measured and predicted phases of these elements, in the same method. Most of those were relaxed by a learned potential and then loosely by DFT, which in a few left the potential's cell as it was.", "In our tests the cohesive energies of 22 transition metals missed by 0.4 eV per atom on average, and a compound carries its elements' errors in proportion.", "The states at the Fermi level are averaged over about 0.1 eV.", "A label such as Ca1 counts that element's sites, in the structure's order.", "The formation energy is relative to fcc Ca, hcp Y (ferromagnetic in r²SCAN, unlike the real metal; the moments lower that metal by about 40 meV per Y atom) and tetragonal In.", "Our list of phases has no other structure of this formula, so none was compared."], "values": {"formation_energy_eV_per_atom": -0.588, "energy_above_hull_meV_per_atom": 6, "cohesive_energy_eV_per_atom": 3.08, "band_gap_eV": 0.0, "states_at_fermi_level_per_eV_per_atom": 0.46, "unenhanced_sommerfeld_coefficient_mJ_per_K2_per_mol_of_atoms": 1.09, "density_g_per_cm3": 4.99, "volume_Å3_per_atom": 27.81, "magnetic_order": "none", "dimensions_of_bonding": 3, "is_polar": false, "nearest_neighbours_Å": {"Y–In": 3.26, "Ca–In": 3.31}, "neighbours": {"Ca1": "8 In at 3.33 Å and 6 Ca (4 at 3.80 and 2 at 3.89 Å)", "Ca2": "8 In (4 at 3.31 and 4 at 3.33 Å), 5 Ca (4 at 3.80 and 1 at 3.89 Å) and 1 Y at 3.81 Å", "Y": "8 In at 3.26 Å, 4 Y at 3.80 Å and 2 Ca at 3.81 Å", "In1": "8 Ca (4 at 3.31 and 4 at 3.33 Å)", "In2": "4 Y at 3.26 Å, 4 Ca at 3.33 Å and 6 In (1 at 3.70, 4 at 3.80 and 1 at 3.89 Å)"}, "lowest_mixture_of_other_formulas": [{"formula": "CaIn", "space_group": "I4/mmm", "share_of_atoms": 0.75, "formation_energy_eV_per_atom": -0.586, "structure_is_from": "the Materials Project"}, {"formula": "YIn", "space_group": "Cmcm", "share_of_atoms": 0.25, "formation_energy_eV_per_atom": -0.621, "structure_is_by_analogy": true}], "energy_above_that_mixture_meV_per_atom": 6}, "structure": {"cell": {"a": 3.8, "c": 15.411}, "sites": [["Ca", "1a", 0, 0, 0], ["Ca", "2g", 0, 0, 0.2525], ["Y", "1b", 0, 0, 0.5], ["In", "2h", 0.5, 0.5, 0.1275], ["In", "2h", 0.5, 0.5, 0.3799]], "relaxed_in": "r²SCAN", "before_relaxation": {"source": "a calculated one from the Alexandria database", "space_group": "P4/mmm", "cell": {"a": 3.806, "c": 15.483}, "sites": [["Ca", "1a", 0, 0, 0], ["Ca", "2g", 0, 0, 0.2517], ["Y", "1b", 0, 0, 0.5], ["In", "2h", 0.5, 0.5, 0.1271], ["In", "2h", 0.5, 0.5, 0.3787]]}}, "notes_on_the_results": {"notes": ["The YIn in the mixture lies 17 meV per atom below a measured form, which is in space group Pm-3m (COD 1539397).", "The relaxed crystal is itself among the listed phases, one from Alexandria.", "No lower state came from starting with parallel or opposed spins."]}, "run_times": {"relaxation_and_ground_state": ["The learned potential PET-MAD, first guess at the structure, which DFT may not use (8 atoms): 11 s on 4 vCPUs (AMD EPYC).", "r²SCAN single point, 8 runs (8 atoms): from 7 s (200 k-points, light settings) to 21 s (392 k-points) on 4 vCPUs (AMD EPYC), summing to 1.9 min.", "r²SCAN single point, 3 runs (16 atoms, spin-polarised, light settings): from 9 s (100 k-points) to 12 s (128 k-points) on 16 vCPUs (AMD EPYC), summing to 32 s.", "r²SCAN relaxation (8 atoms, 196 k-points, 4 steps): 13 s on 4 vCPUs (AMD EPYC).", "r²SCAN single point with band energies (8 atoms, 256 k-points, bands at 111 k-points): 10 s on 16 vCPUs (AMD EPYC).", "Together these used 21 vCPU-minutes."]}}